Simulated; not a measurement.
{"formula": "Sc4Pd5Cu", "space_group": "P4/mmm", "property": "Bader charges", "method": {"name": "r²SCAN, with Bader's analysis of the density", "program": "our DFT code", "known_error": "In our tests on over 100 crystals, our DFT code's and VASP's mean charges of an element differed by 0.01 e in the median, and by about 0.3 e at most, in perchlorates, where our DFT code's match a calculation with all the electrons."}, "notes": ["Sites are numbered by element in the order of the structure's list, and are given only where an element's atoms differ by 0.05 e or more.", "A Bader charge is not an oxidation state: in a salt it's usually smaller, and in an alloy it also counts how the atoms share the space.", "Our own script averages the atoms' charges, and gives any maximum of the density on a bond between two like atoms of a non-metal or metalloid to those atoms.", "Electrons between the atoms, as in an electride, count as an atom's unless the density has a maximum there."], "values": {"mean_charges_e": {"Sc": 1.6, "Pd": -1.29, "Cu": 0.05}, "charges_of_unlike_sites_e": {"Pd1": -1.57, "Pd2": -1.53, "Pd3": -0.91}, "mean_basin_volumes_Å3": {"Sc": 10.6, "Pd": 22.6, "Cu": 12.8}}, "structure": {"cell": {"a": 3.295, "c": 15.532}, "sites": [["Sc", "2g", 0, 0, 0.1064], ["Sc", "2g", 0, 0, 0.3186], ["Pd", "1c", 0.5, 0.5, 0], ["Pd", "2h", 0.5, 0.5, 0.2112], ["Pd", "2h", 0.5, 0.5, 0.4123], ["Cu", "1b", 0, 0, 0.5]], "relaxed_in": "r²SCAN", "starting_structure": "a calculated one from the Alexandria database"}, "ground_state": {"method": "r²SCAN", "program": "our DFT code", "energy_above_hull_meV_per_atom": 37, "magnetic_order": "none"}, "run_times": {"this_property": ["Our DFT code, r²SCAN single point with Bader charges (10 atoms, 512 k-points): 31 s on 4 vCPUs (AMD EPYC)."]}}